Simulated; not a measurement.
{"material": "amorphous Ge₂₅Se₄₈Te₂₇", "nominal_atomic_percent": {"Ge": 25.0, "Se": 48.0, "Te": 27.0}, "how_its_cells_were_made": "A learned potential (a NEP) cooled 6 melts of about 100 atoms (starting temperature 1200 K) at 0.7 K/ps, under 0.3 GPa, and another, PET-MAD, annealed them. VASP, in r²SCAN+rVV10 without spin, then relaxed each glass's atoms and volume at 0 K. The melts were cooled under a load, which was chosen to bring six trial glasses near their measured densities. So fast a quench leaves more disorder than a real glass has, and the composition may really crystallise or unmix.", "cell": "Number 4 of 6. One cell's values scatter about the glass's.", "atoms_in_the_cell": {"Ge": 25, "Se": 48, "Te": 27}, "structure": {"method": "A learned potential's quench, last relaxed in r²SCAN+rVV10 by our DFT code.", "cubic_cell_side_angstrom": 14.925, "positions_angstrom": {"Ge": [[1.35, 5.26, 0.14], [2.89, 4.42, 3.29], [7.77, 14.91, 5.92], [0.37, 14.42, 10.07], [11.64, 6.42, 10.43], [11.6, 1.47, 7.17], [6.38, 6.49, 12.51], [11.43, 2.86, 9.96], [10.94, 0.55, 4.25], [10.81, 7.75, 7.03], [3.76, 5.14, 14.67], [1.89, 7.62, 10.37], [14.22, 6.38, 12.22], [1.09, 10.37, 8.01], [7.57, 10.38, 12.58], [6.07, 10.37, 0.89], [6.53, 3.08, 13.61], [1.76, 1.85, 8.64], [4.8, 13.71, 0.8], [0.18, 6.93, 3.4], [13.45, 13.37, 2.33], [1.81, 14.41, 1.25], [6.69, 12.51, 7.58], [3.45, 3.73, 6.9], [4.42, 6.11, 9.45]], "Se": [[4.78, 5.01, 1.92], [13.85, 5.63, 9.99], [2.12, 6.22, 4.64], [10.04, 4.77, 9.97], [4.13, 2.1, 8.48], [8.9, 13.36, 7.37], [11.99, 7.04, 12.71], [11.44, 7.64, 0.97], [6.33, 5.19, 10.48], [5.65, 13.8, 5.87], [0.84, 8.18, 12.47], [6.56, 14.42, 14.28], [4.34, 7.16, 13.51], [8.75, 6.59, 6.52], [12.59, 2.45, 11.98], [7.63, 8.26, 11.51], [10.67, 10.07, 6.38], [12.91, 14.17, 10.2], [2.81, 12.65, 0.01], [8.2, 9.27, 0.79], [12.1, 14.37, 6.04], [4.73, 5.71, 7.1], [5.46, 10.92, 13.56], [2.43, 5.3, 10.43], [13.18, 2.75, 8.37], [4.86, 8.55, 1.76], [0.98, 14.7, 7.79], [1.46, 12.6, 11.19], [10.86, 8.37, 9.37], [4.17, 3.24, 13.33], [0.41, 0.84, 14.78], [3.79, 0.6, 1.94], [0.27, 8.29, 8.78], [9.27, 10.73, 14.21], [12.46, 11.96, 3.96], [1.06, 1.63, 10.9], [7.59, 5.19, 14.08], [4.07, 8.45, 9.86], [0.15, 4.41, 13.22], [5.96, 12.27, 2.35], [10.06, 1.17, 9.0], [0.66, 13.9, 3.26], [13.89, 12.08, 0.37], [1.11, 3.74, 7.33], [3.61, 2.68, 4.77], [10.93, 2.71, 5.26], [8.76, 14.64, 3.77], [14.42, 9.09, 4.16]], "Te": [[11.96, 0.53, 1.86], [8.97, 4.44, 2.96], [0.71, 7.61, 0.96], [10.68, 2.49, 13.65], [7.2, 1.57, 0.7], [5.4, 9.17, 4.19], [2.93, 11.64, 9.36], [12.92, 6.43, 6.6], [8.47, 10.24, 5.06], [3.52, 11.2, 4.34], [6.75, 9.93, 7.29], [5.99, 13.19, 10.03], [8.38, 12.12, 10.81], [8.52, 7.02, 4.01], [7.49, 2.48, 6.66], [10.66, 10.78, 2.55], [12.65, 11.68, 9.8], [0.94, 3.43, 1.93], [12.89, 5.4, 3.74], [9.27, 0.42, 12.5], [7.35, 2.02, 11.36], [13.97, 13.94, 13.56], [13.76, 11.45, 7.33], [11.83, 8.21, 3.47], [2.01, 9.41, 5.77], [12.2, 5.2, 0.93], [6.73, 3.32, 4.18]]}}, "density": {"method": "The volume that VASP's r²SCAN+rVV10 gave after the learned potential's quench.", "known_error": "It was about 4% under the measured density in 32 chalcogenide glasses and films.", "g_per_cm3": 4.52}, "thermal_conductivity": {"method": "Calculated by the harmonic theory of Allen and Feldman, in r²SCAN+rVV10 without spin, by our plane-wave PAW DFT code. That relaxed the cell's atoms again at its volume, to 0.003 eV/Å, and found its force constants by perturbation theory, at 300 eV and Γ. They were interpolated to 4×4×4 wavevectors, with the long-ranged forces of the Born charges. A mode's diffusivity sums its couplings to the others by the heat flux, and we gave that sum's delta function a Gaussian's standard deviation of 0.35 meV, which is four spacings of the lower half of the modes. The modes have Bose–Einstein statistics, and the structure is frozen at every temperature. Anharmonicity, the long free paths of sound waves, any electrons' heat and a film's interfaces are left out.", "known_error": "It usually reads low, and it failed its check on changes. For about 35 chalcogenide glasses and films at room temperature, it gave a median of about 0.75 of the measured value, and 0.6 to 1.15 for eight in ten. Most bulk selenides read about 0.7, as did Ge₂Sb₂Te₅, the best-measured film, while one laboratory's films and two Te-rich glasses mostly read high. It followed the changes among bulk Ge–Ga–Se glasses, but among like tellurides it did worse than assuming none. Other temperatures are unchecked, and many such glasses soften or crystallise below 600 K.", "at_300_k_w_per_m_k": 0.117, "along_x_y_and_z_at_300_k_w_per_m_k": [0.112, 0.115, 0.125], "by_temperature_w_per_m_k": {"100 K": 0.107, "150 K": 0.113, "200 K": 0.115, "250 K": 0.116, "300 K": 0.117, "400 K": 0.118, "500 K": 0.118, "600 K": 0.118}}, "dielectric_response": {"method": "Perturbation theory in r²SCAN+rVV10 by our DFT code, on one shifted k-point, with the ions' part from the harmonic modes at Γ. One soft mode can dominate that part in a cell.", "known_error": "These weren't checked against measurements, and defect levels in a quenched cell's gap can inflate them. In 99 chalcogenide cells the electronic constant was a median 6% above that of a method in VASP, and the static one 9%. In this cell, the program warned that the k-points may be too few for this response.", "electronic_dielectric_constant": 8.07, "static_dielectric_constant": 13.1, "mean_born_charges_e": {"Ge": 2.31, "Se": -1.14, "Te": -0.12}}, "run_times": ["r²SCAN+rVV10 relaxation, perturbation theory with a field and Allen–Feldman sums in our DFT code (100 atoms): 2,752 s on 16 vCPUs (AMD EPYC)."]}